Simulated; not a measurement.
{"formula": "Nb2ZnC", "space_group": "P6_3/mmc", "property": "plasma frequency and Fermi velocity", "method": {"name": "r²SCAN", "program": "The DFT code and BoltzTraP2 26.3.1", "known_error": "In our tests on 28 metals, its plasma frequencies missed the measured ones by 13% in the median and were mostly too high, most of all in the magnets Fe and FeSn, at 1.7 and 2.6 times the measured."}, "notes": ["BoltzTraP2 interpolated the bands from 966 irreducible k-points. The sums over the Fermi surface are at 300 K, without spin–orbit coupling. The plasma frequency is Drude's, unscreened. All electrons are taken to have one mean free path λ, which isn't calculated. Correlations that make electrons heavier are left out."], "values": {"plasma_frequency_eV": 2.4, "rms_fermi_velocity_1e5_m_per_s": 3.32, "resistivity_times_mean_free_path_1e-16_ohm_m2": 30.9, "lowest_plasma_frequency_eV": 2.36, "highest_plasma_frequency_eV": 2.47, "resistivity_times_mean_free_path_along_best_axis_1e-16_ohm_m2": 30.7, "resistivity_times_mean_free_path_along_worst_axis_1e-16_ohm_m2": 31.3}, "structure": {"cell": {"a": 3.138, "c": 13.624}, "sites": [["Nb", "4f", "1/3", "2/3", 0.5885], ["Zn", "2c", "1/3", "2/3", 0.25], ["C", "2a", 0, 0, 0]], "relaxed_in": "r²SCAN", "starting_structure": "a calculated one from the Open Quantum Materials Database"}, "ground_state": {"method": "r²SCAN", "program": "dft", "energy_above_hull_meV_per_atom": 81, "magnetic_order": "none"}, "notes_on_the_results": {"notes": ["The plasma frequency is 2.36 eV in the ab plane and 2.47 along c, with a root mean square of 2.40. On their own k-mesh, these sums have 0.29 states per eV and atom at the Fermi level.", "The resistivity times λ is 30.7 × 10⁻¹⁶ Ω m² in the ab plane and 31.3 along c, with a harmonic mean of 30.9."]}, "run_times": {"this_property": ["r²SCAN single point with band energies, 2 runs (8 atoms, 441 k-points): 13 s (bands at 81 k-points) and 17 s (bands at 144 k-points) on 4 vCPUs (AMD EPYC).", "r²SCAN single point with band energies, 5 runs (8 atoms, 441 k-points): from 8 s (bands at 320 k-points) to 13 s (bands at 966 k-points) on 16 vCPUs (AMD EPYC), summing to 55 s.", "BoltzTraP2, band interpolation and Boltzmann transport, 4 runs (8 atoms): from 3 s (6 bands, 81 irreducible k-points) to 11 s (7 bands, 966 irreducible k-points) on 4 vCPUs (AMD EPYC), summing to 21 s.", "Together these used 18 vCPU-minutes."]}}